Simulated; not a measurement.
{"material": "amorphous Hf₅₁Sc₃₂La₁₇ oxide", "family": "amorphous high-κ oxides", "design": {"base": "Hf", "second": "La", "second_percent": 17, "third": "Sc", "third_percent": 32, "fourth": null, "fourth_percent": 0, "nitrogen": 0}, "nominal_atomic_percent": {"Hf": 18.51, "La": 6.17, "O": 63.7, "Sc": 11.62}, "method": "One cell of this glass, which learned potentials quenched from the melt and DFT then relaxed. One cell's values scatter about the glass's. Springs kept the hot anions from pairing. So fast a quench leaves more disorder than a real glass has, and the composition may really crystallise or unmix. VASP then calculated the cells in r²SCAN+rVV10 at one k-point, without spin. A cell counts as relaxed if no force is over 0.15 eV/Å. A learned potential proposes how the ions follow a strain or a field, and directions in which it slides are pinned. That can leave one cell's modulus a fifth too high. The moduli are Voigt's averages, an upper bound. Neighbours are counted within 1.32 times the cation's usual distance to its three nearest anions, and their means are over the cations. The mean bond length averages each kind of bond's median. The formation energy is from the elements' crystals and molecules, whose runs had their own cutoff and k-meshes, with no correction. The electrons' responses are plain r²SCAN's. The spectrum is of independent electrons on a finer mesh, with the empty bands raised by HSE06's shift. Tauc's line is fitted where α is 30,000 to 200,000 per cm, and no gap is given where it ends well below the cells' lowest transitions. The index is at 633 nm, from ε∞ in a finite field, with that spectrum's dispersion.", "check_against_measurements": {"summary": "Against measurements on dense films and bulk glasses of oxides and oxynitrides, this method's mean error, and its root-mean-square error in a change, were: density 1% low and 5% (45 cases); Young's modulus 18% low and 21% (29 cases); index 1% high and 3% (34 cases); dielectric constant κ 3% low and 37% (76 cases); Tauc gap 13% low and 23% (31 cases, and 1 with no value). Over amorphous materials of all sorts, they were 1% high and 2% for 50 bond lengths, and 1% high and 13% for 53 coordination numbers. No formation energy or thermal conductivity was compared.", "properties": {"density": {"bar": "met", "least_change_taken_as_resolved": "12%"}, "Young's modulus": {"bar": "missed, with an error in a change of 21% (23% among films), against a bar of 11% and 64% for predicting no change", "least_change_taken_as_resolved": "26%"}, "refractive index": {"bar": "missed, with an error in a change of 4.1% among films, against a bar of 3.5% and 19% for predicting no change", "least_change_taken_as_resolved": "7%"}, "dielectric constant κ": {"bar": "missed, with an error in a change of 37% (45% among films), against a bar of 15% and 90% for predicting no change", "least_change_taken_as_resolved": "57%"}, "Tauc gap": {"bar": "missed, with an error in a change of 23%, against a bar of 9% and 39% for predicting no change", "least_change_taken_as_resolved": "26%"}, "mean bond length": {"bar": "missed, with an error in a change of 2.7% among films, against a bar of 2% and 22% for predicting no change", "least_change_taken_as_resolved": "4%"}, "mean coordination number": {"bar": "missed, with an error in a change of 13% (15% among films), against a bar of 10% and 69% for predicting no change", "least_change_taken_as_resolved": "17%"}}}, "atoms_in_the_cell": {"Hf": 19, "La": 6, "O": 65, "Sc": 12}, "density_g_per_cm3": 7.19, "mean_coordination": 6.189, "mean_bond_length_angstrom": 2.166, "formation_energy_ev_per_atom": -3.745, "static_dielectric_constant": 21.603, "refractive_index": 2.074, "tauc_gap_ev": 5.333, "electronic_dielectric_constant": 4.174, "hse06_gap_between_levels_at_gamma_ev": 5.049, "failures": ["It gave no elastic constants. They came out unstable, which this method's noise can cause."], "structure_from_the_learned_potential": {"cubic_cell_side_angstrom": 11.04, "positions_angstrom": {"Hf": [[3.389, 9.172, 1.353], [3.677, 2.235, 1.296], [8.585, 4.015, 8.063], [0.284, 1.64, 8.911], [5.677, 5.31, 9.028], [9.041, 10.415, 8.471], [0.827, 4.668, 8.702], [8.254, 6.085, 0.576], [2.235, 4.601, 3.081], [9.001, 7.144, 8.108], [4.363, 10.947, 6.39], [0.439, 5.975, 5.443], [2.728, 5.561, 0.065], [2.294, 0.156, 3.863], [6.608, 7.902, 3.026], [7.103, 9.348, 5.986], [0.668, 9.429, 6.604], [2.664, 10.186, 9.582], [8.331, 5.571, 4.748]], "La": [[6.142, 8.529, 9.932], [4.165, 2.421, 8.765], [7.5, 1.855, 10.803], [3.452, 8.022, 4.528], [0.216, 7.712, 2.517], [0.387, 0.247, 0.928]], "O": [[0.363, 0.446, 3.262], [2.16, 8.97, 8.135], [9.798, 7.319, 0.963], [0.129, 0.093, 7.696], [8.407, 7.529, 9.99], [1.884, 0.941, 10.034], [7.599, 8.766, 7.832], [1.858, 6.314, 9.441], [9.881, 3.074, 2.464], [1.38, 7.563, 6.231], [10.406, 2.0, 10.727], [10.063, 5.988, 3.859], [10.487, 3.258, 8.054], [6.382, 0.159, 6.658], [5.041, 9.272, 2.656], [1.676, 2.791, 2.26], [2.117, 9.274, 2.988], [9.604, 6.178, 6.282], [10.212, 8.703, 7.789], [0.917, 4.087, 4.67], [8.813, 10.515, 6.142], [7.614, 6.087, 2.608], [6.367, 5.971, 10.863], [1.711, 9.45, 0.216], [5.126, 6.546, 3.486], [5.122, 9.136, 5.834], [4.995, 4.372, 7.299], [6.821, 1.512, 4.462], [4.065, 4.49, 9.987], [1.72, 1.694, 5.034], [9.379, 1.507, 4.541], [4.935, 1.813, 10.903], [8.333, 3.701, 6.136], [5.046, 2.306, 2.645], [2.481, 10.145, 5.641], [1.66, 5.138, 6.936], [1.187, 5.417, 1.511], [7.164, 3.603, 1.505], [6.941, 3.464, 9.13], [3.35, 7.236, 1.011], [3.704, 4.107, 4.602], [9.861, 9.766, 2.048], [3.762, 4.401, 1.658], [3.978, 0.067, 8.322], [10.059, 5.567, 8.743], [3.958, 6.678, 6.206], [9.269, 4.538, 11.022], [7.56, 0.859, 1.943], [1.776, 6.416, 3.907], [8.702, 1.389, 8.219], [1.875, 2.77, 8.044], [3.023, 0.404, 1.869], [10.183, 10.311, 10.145], [7.194, 8.341, 1.17], [7.441, 5.784, 7.935], [7.309, 7.266, 5.068], [7.647, 10.401, 10.04], [4.285, 9.752, 10.685], [10.832, 9.192, 4.786], [4.097, 1.992, 6.385], [4.349, 0.459, 4.316], [6.548, 4.275, 4.269], [7.407, 9.679, 3.907], [4.664, 7.048, 8.807], [1.389, 3.916, 10.472]], "Sc": [[2.82, 7.056, 7.798], [5.116, 5.334, 5.569], [5.072, 2.46, 4.649], [9.612, 10.508, 3.983], [0.057, 2.347, 3.894], [5.837, 4.752, 2.353], [10.854, 3.748, 0.807], [6.087, 0.095, 3.081], [2.355, 3.226, 6.089], [8.005, 2.494, 3.017], [8.959, 9.126, 0.361], [8.09, 1.404, 6.135]]}}, "structure_relaxed_by_dft": {"cubic_cell_side_angstrom": 11.026, "positions_angstrom": {"Hf": [[3.393, 9.163, 1.362], [3.67, 2.245, 1.263], [8.577, 3.976, 8.143], [0.363, 1.664, 8.926], [5.644, 5.293, 9.026], [9.034, 10.414, 8.474], [0.844, 4.672, 8.667], [8.179, 5.95, 0.585], [2.219, 4.579, 3.08], [8.98, 7.126, 8.105], [4.373, 10.94, 6.355], [0.432, 5.997, 5.426], [2.697, 5.535, 0.068], [2.297, 0.185, 3.842], [6.589, 7.888, 3.04], [7.12, 9.349, 5.976], [0.666, 9.428, 6.62], [2.698, 10.179, 9.567], [8.33, 5.578, 4.74]], "La": [[6.145, 8.506, 9.925], [4.23, 2.4, 8.737], [7.477, 1.823, 10.765], [3.42, 8.031, 4.529], [0.261, 7.652, 2.439], [0.397, 0.208, 0.926]], "O": [[0.349, 0.451, 3.261], [2.16, 8.969, 8.123], [9.722, 7.18, 0.995], [0.144, 0.114, 7.723], [8.384, 7.446, 10.0], [1.962, 0.963, 10.045], [7.591, 8.75, 7.83], [1.863, 6.305, 9.424], [9.863, 3.136, 2.462], [1.398, 7.575, 6.213], [10.429, 1.959, 10.727], [10.055, 6.004, 3.842], [10.49, 3.242, 8.072], [6.392, 0.173, 6.627], [5.022, 9.256, 2.68], [1.679, 2.757, 2.263], [2.099, 9.297, 2.977], [9.579, 6.21, 6.261], [10.199, 8.697, 7.794], [0.899, 4.098, 4.672], [8.823, 10.523, 6.17], [7.584, 6.087, 2.636], [6.3, 5.971, 10.864], [1.728, 9.44, 0.199], [5.095, 6.53, 3.484], [5.144, 9.152, 5.75], [4.923, 4.385, 7.285], [6.82, 1.526, 4.444], [4.036, 4.45, 9.983], [1.73, 1.727, 5.011], [9.356, 1.514, 4.517], [4.969, 1.782, 10.898], [8.332, 3.687, 6.197], [5.037, 2.386, 2.628], [2.483, 10.173, 5.636], [1.669, 5.157, 6.902], [1.149, 5.376, 1.507], [7.193, 3.714, 1.498], [6.835, 3.432, 9.115], [3.26, 7.218, 1.054], [3.708, 4.125, 4.581], [9.866, 9.694, 2.041], [3.733, 4.406, 1.644], [4.03, 0.032, 8.302], [10.081, 5.573, 8.692], [3.988, 6.707, 6.208], [9.18, 4.424, 10.837], [7.532, 0.898, 1.937], [1.781, 6.403, 3.893], [8.648, 1.417, 8.25], [1.916, 2.796, 8.033], [3.05, 0.407, 1.858], [10.161, 10.232, 10.159], [7.154, 8.338, 1.179], [7.429, 5.744, 7.969], [7.27, 7.256, 5.08], [7.641, 10.386, 10.026], [4.301, 9.721, 10.685], [10.827, 9.178, 4.798], [4.1, 1.987, 6.361], [4.353, 0.49, 4.285], [6.561, 4.261, 4.278], [7.436, 9.67, 3.899], [4.652, 7.043, 8.804], [1.363, 3.901, 10.451]], "Sc": [[2.819, 7.052, 7.783], [5.133, 5.361, 5.564], [5.075, 2.478, 4.631], [9.622, 10.478, 3.962], [0.044, 2.357, 3.894], [5.774, 4.749, 2.38], [10.793, 3.739, 0.765], [6.098, 0.087, 3.092], [2.38, 3.254, 6.08], [7.98, 2.536, 3.004], [8.943, 9.03, 0.369], [8.088, 1.432, 6.127]]}}, "run_times": ["melt and quench on the learned potential PET-MAD-S 1.6 (with VASP's single points, to correct its pressure), 6 runs (99 to 102 atoms): 7,744 to 9,690 s each on 4 vCPUs (AMD EPYC).", "r²SCAN+rVV10 relaxation in VASP, 6 runs (99 to 102 atoms): 639 to 3,854 s each on 16 vCPUs (AMD EPYC, Intel Xeon).", "r²SCAN response to a field in VASP, 4 runs (99 to 102 atoms): 2,729 to 5,316 s each on 16 vCPUs (AMD EPYC).", "r²SCAN+rVV10 force constants in VASP, 4 runs (99 to 102 atoms): 1,146 to 2,600 s each on 16 vCPUs (AMD EPYC).", "r²SCAN+rVV10 elastic constants in VASP, 5 runs (99 to 102 atoms): 1,391 to 3,482 s each on 16 vCPUs (AMD EPYC, Intel Xeon).", "HSE06 levels in VASP, 4 runs (99 to 102 atoms): 309 to 584 s each on 16 vCPUs (AMD EPYC).", "r²SCAN optical spectrum in VASP, 4 runs (99 to 102 atoms): 1,211 to 1,811 s each on 16 vCPUs (AMD EPYC).", "r²SCAN+rVV10 elastic constants in VASP, with no result: 2,197 s on 16 vCPUs (AMD EPYC)."]}